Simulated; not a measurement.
{"formula": "Cs2LiTlCl6", "space_group": "Fm-3m", "property": "Bader charges", "method": {"name": "r²SCAN+rVV10, with Bader's analysis of the density", "program": "our DFT code", "known_error": "In our tests on over 100 crystals, our DFT code's and VASP's mean charges of an element differed by 0.01 e in the median, and by about 0.3 e at most, in perchlorates, where our DFT code's match a calculation with all the electrons."}, "notes": ["A Bader charge is not an oxidation state: in a salt it's usually smaller, and in an alloy it also counts how the atoms share the space.", "Our own script averages the atoms' charges, and gives any maximum of the density on a bond between two like atoms of a non-metal or metalloid to those atoms.", "The values leave out spin–orbit coupling.", "The remaining notes are on the crystal's structure and ground state.", "The gap of a halide in r²SCAN+rVV10 is typically 25 to 35% too narrow, by our tests."], "values": {"mean_charges_e": {"Cs": 0.88, "Li": 0.92, "Tl": 1.41, "Cl": -0.68}, "mean_basin_volumes_Å3": {"Cs": 35.8, "Li": 3.8, "Tl": 17.2, "Cl": 30.5}}, "structure": {"cell": {"a": 10.329}, "sites": [["Cs", "8c", 0.25, 0.25, 0.25], ["Li", "4a", 0, 0, 0], ["Tl", "4b", 0.5, 0.5, 0.5], ["Cl", "24e", 0.2488, 0, 0]], "relaxed_in": "r²SCAN+rVV10", "starting_structure": "a calculated one from the Materials Project"}, "ground_state": {"method": "r²SCAN+rVV10", "program": "our DFT code", "energy_above_hull_meV_per_atom": 0, "magnetic_order": "none"}, "run_times": {"this_property": ["Our DFT code, r²SCAN+rVV10 single point with Bader charges (10 atoms, 5×5×5 k-mesh): 12 s on 4 vCPUs (AMD EPYC)."]}}